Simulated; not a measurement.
{"material": "amorphous Si₀.₇Er₀.₃O₁.₈₅ on 4H-SiC", "family": "amorphous insulators on GaN and silicon carbide", "design": {"channel": "4H-SiC", "host": "Si", "guest": "Er", "share": 0.3, "nitrogen": 0}, "what": "one periodic stack of amorphous Si₀.₇Er₀.₃O₁.₈₅ and 4H-SiC(0001), with two interfaces", "formula": "Er10C120H24O75Si144", "method": "Quenched from the melt with the learned potential PET-MAD, and partly relaxed in r²SCAN (our DFT code) with the channel's inner planes held. The barriers use this stack's line-up, HSE06 edges for the channel, and dielectric-dependent PBE0 edges for the vibrating glass. The channel is two mirrored halves, whose backs are capped with hydrogen and face each other across a gap.", "check_against_measurements": {"summary": "Barriers for holes were compared with 18 photoemission values from three groups, mostly of simple oxides on GaN. A change of insulator within one group's values was 0.63 eV off, against 1.03 eV for predicting no change, but among the metal oxides alone it was hardly better than predicting no change. Barriers for electrons failed the same check (1.6 eV off, no better than no change), and oxynitrides, the interface's own dipole and the other properties are unchecked.", "properties": {"barrier for holes": {"bar": "missed, with an error in a change of 0.63 eV, where 0.5 was allowed and predicting no change gives 1.03", "least_change_taken_as_resolved": "0.65 eV"}}, "failed": {"barrier for electrons": "an error in a change of 1.63 eV, against a bar of 0.50 and 1.60 for predicting no change"}}, "known_limit": "Against 12 measured cases on GaN and SiC, ten of this method's conduction edges were within about 0.8 eV, as often high as low. MgO's was about 3 eV too low, and that of an oxide of Al and Ti 1.5 eV too high. So a change in the barrier for electrons between insulators was no better than predicting none. Where our DFT code holds a lanthanide's 4f shell in the core, it uses pslibrary's PAW files with an added f projector. That projector was set by agreement with VASP, so a repeat in VASP isn't wholly independent.", "caveats": ["The learned potential treated Er as Y. DFT has Er with its 4f shell in the core, so the edges leave out any 4f levels.", "By our own rule, a cell is partly crystallised if its cations' strongest Bragg peak is over half a perfect crystal's. Glassy ones have 0.15 to 0.4 of it, and some lie between.", "The hybrid's gaps of these glasses can miss those of real films by about 2 eV either way. Silica's is 9.9 eV against a measured 8.9 (Afanas'ev and Stesmans, 2000), and MgO's barriers on GaN are 2.3 eV for holes and 0.1 for electrons, against a measured 1.2 and 2.8 (Supardan and colleagues, 2019)."], "against_photoemission": "This very pair wasn't compared. In the check's SiO₂ on 4H-SiC, the insulator's conduction edge over the channel's valence edge is 0.13 eV above one group's measured value, and the barrier for holes is 0.88 eV above one group's measured value. This design may miss by another amount.", "quench_ps": 13.8, "partly_crystallised": false, "strongest_bragg_peak_of_the_cations": 0.241, "barriers_ev": {"electrons": 2.661, "holes": 2.1}, "r2scan_gap_at_one_k_point_ev": 2.356, "largest_force_left_ev_angstrom": 0.111, "structure_from_learned_potential": {"lattice_angstrom": [[9.228, 5.328, 0.0], [-9.228, 5.328, 0.0], [0.0, 0.0, 45.294]], "sites_fractional": [["Si", 0.9997, 0.4998, 0.6042], ["Si", 0.1663, 0.8375, 0.6059], ["Si", 0.0047, 0.0051, 0.6065], ["Si", 0.1672, 0.3337, 0.6048], ["Si", 0.3282, 0.6716, 0.6064], ["Si", 0.3341, 0.1708, 0.6027], ["Si", 0.501, 0.5043, 0.6055], ["Si", 0.6628, 0.8312, 0.6067], ["Si", 0.5005, 0.0057, 0.6054], ["Si", 0.6663, 0.3336, 0.6029], ["Si", 0.8336, 0.6653, 0.6055], ["Si", 0.8327, 0.1749, 0.606], ["C", 0.1642, 0.669, 0.5913], ["C", 0.3335, 0.0026, 0.5911], ["C", 0.1658, 0.1684, 0.5899], ["C", 0.3334, 0.5045, 0.5927], ["C", 0.4987, 0.8354, 0.5925], ["C", 0.5004, 0.3387, 0.5907], ["C", 0.6668, 0.6685, 0.5917], ["C", 0.8325, 0.0024, 0.5948], ["C", 0.6666, 0.1672, 0.5902], ["C", 0.8343, 0.5006, 0.5904], ["C", 0.9988, 0.8365, 0.592], ["C", 0.0017, 0.3347, 0.591], ["Si", 0.1662, 0.6671, 0.5496], ["Si", 0.3332, 0.0001, 0.5494], ["Si", 0.166, 0.1664, 0.5489], ["Si", 0.3334, 0.501, 0.55], ["Si", 0.4997, 0.8335, 0.5501], ["Si", 0.5001, 0.3348, 0.5491], ["Si", 0.6666, 0.6669, 0.5497], ["Si", 0.833, 0.0002, 0.5506], ["Si", 0.6667, 0.1663, 0.5491], ["Si", 0.8339, 0.5004, 0.5491], ["Si", 0.9998, 0.8341, 0.55], ["Si", 0.0002, 0.3334, 0.5493], ["C", 0.1667, 0.5, 0.5357], ["C", 0.3333, 0.8333, 0.5357], ["C", 0.1667, 1.0, 0.5357], ["C", 0.3333, 0.3333, 0.5357], ["C", 0.5, 0.6667, 0.5357], ["C", 0.5, 0.1667, 0.5357], ["C", 0.6667, 0.5, 0.5357], ["C", 0.8333, 0.8333, 0.5357], ["C", 0.6667, 1.0, 0.5357], ["C", 0.8333, 0.3333, 0.5357], ["C", 0.0, 0.6667, 0.5357], ["C", 0.0, 0.1667, 0.5357], ["Si", 0.1667, 0.5, 0.4939], ["Si", 0.3333, 0.8333, 0.4939], ["Si", 0.1667, 1.0, 0.4939], ["Si", 0.3333, 0.3333, 0.4939], ["Si", 0.5, 0.6667, 0.4939], ["Si", 0.5, 0.1667, 0.4939], ["Si", 0.6667, 0.5, 0.4939], ["Si", 0.8333, 0.8333, 0.4939], ["Si", 0.6667, 1.0, 0.4939], ["Si", 0.8333, 0.3333, 0.4939], ["Si", 0.0, 0.6667, 0.4939], ["Si", 0.0, 0.1667, 0.4939], ["C", 0.1667, 0.6667, 0.4799], ["C", 0.3333, 0.0, 0.4799], ["C", 0.1667, 0.1667, 0.4799], ["C", 0.3333, 0.5, 0.4799], ["C", 0.5, 0.8333, 0.4799], ["C", 0.5, 0.3333, 0.4799], ["C", 0.6667, 0.6667, 0.4799], ["C", 0.8333, 0.0, 0.4799], ["C", 0.6667, 0.1667, 0.4799], ["C", 0.8333, 0.5, 0.4799], ["C", 0.0, 0.8333, 0.4799], ["C", 0.0, 0.3333, 0.4799], ["Si", 0.1667, 0.6667, 0.4382], ["Si", 0.3333, 0.0, 0.4382], ["Si", 0.1667, 0.1667, 0.4382], ["Si", 0.3333, 0.5, 0.4382], ["Si", 0.5, 0.8333, 0.4382], ["Si", 0.5, 0.3333, 0.4382], ["Si", 0.6667, 0.6667, 0.4382], ["Si", 0.8333, 0.0, 0.4382], ["Si", 0.6667, 0.1667, 0.4382], ["Si", 0.8333, 0.5, 0.4382], ["Si", 0.0, 0.8333, 0.4382], ["Si", 0.0, 0.3333, 0.4382], ["C", 1.0, 0.5, 0.4245], ["C", 0.1667, 0.8333, 0.4245], ["C", 0.0, 0.0, 0.4245], ["C", 0.1667, 0.3333, 0.4245], ["C", 0.3333, 0.6667, 0.4245], ["C", 0.3333, 0.1667, 0.4245], ["C", 0.5, 0.5, 0.4245], ["C", 0.6667, 0.8333, 0.4245], ["C", 0.5, 1.0, 0.4245], ["C", 0.6667, 0.3333, 0.4245], ["C", 0.8333, 0.6667, 0.4245], ["C", 0.8333, 0.1667, 0.4245], ["Si", 1.0, 0.5, 0.3827], ["Si", 0.1667, 0.8333, 0.3827], ["Si", 0.0, 0.0, 0.3827], ["Si", 0.1667, 0.3333, 0.3827], ["Si", 0.3333, 0.6667, 0.3827], ["Si", 0.3333, 0.1667, 0.3827], ["Si", 0.5, 0.5, 0.3827], ["Si", 0.6667, 0.8333, 0.3827], ["Si", 0.5, 1.0, 0.3827], ["Si", 0.6667, 0.3333, 0.3827], ["Si", 0.8333, 0.6667, 0.3827], ["Si", 0.8333, 0.1667, 0.3827], ["C", 0.1667, 0.6667, 0.3687], ["C", 0.3333, 0.0, 0.3687], ["C", 0.1667, 0.1667, 0.3687], ["C", 0.3333, 0.5, 0.3687], ["C", 0.5, 0.8333, 0.3687], ["C", 0.5, 0.3333, 0.3687], ["C", 0.6667, 0.6667, 0.3687], ["C", 0.8333, 0.0, 0.3687], ["C", 0.6667, 0.1667, 0.3687], ["C", 0.8333, 0.5, 0.3687], ["C", 0.0, 0.8333, 0.3687], ["C", 0.0, 0.3333, 0.3687], ["H", 0.1667, 0.6667, 0.3451], ["H", 0.3333, 0.0, 0.3451], ["H", 0.1667, 0.1667, 0.3451], ["H", 0.3333, 0.5, 0.3451], ["H", 0.5, 0.8333, 0.3451], ["H", 0.5, 0.3333, 0.3451], ["H", 0.6667, 0.6667, 0.3451], ["H", 0.8333, 0.0, 0.3451], ["H", 0.6667, 0.1667, 0.3451], ["H", 0.8333, 0.5, 0.3451], ["H", 0.0, 0.8333, 0.3451], ["H", 0.0, 0.3333, 0.3451], ["Si", 0.0008, 0.5033, 0.0001], ["Si", 0.1629, 0.8324, 0.0001], ["Si", 0.997, 0.0076, 0.9985], ["Si", 0.1697, 0.3408, 0.0005], ["Si", 0.3356, 0.6712, 0.9989], ["Si", 0.3328, 0.1645, 0.0027], ["Si", 0.5009, 0.4926, 0.9968], ["Si", 0.6683, 0.8312, 0.0001], ["Si", 0.5016, 0.0025, 0.0004], ["Si", 0.6692, 0.3345, 0.0029], ["Si", 0.834, 0.6673, 0.0014], ["Si", 0.8338, 0.1685, 0.0013], ["C", 0.1678, 0.668, 0.0138], ["C", 0.3316, 0.9961, 0.0142], ["C", 0.1665, 0.1696, 0.013], ["C", 0.3399, 0.5046, 0.0124], ["C", 0.5025, 0.8361, 0.0129], ["C", 0.5, 0.3329, 0.0148], ["C", 0.6638, 0.6615, 0.0128], ["C", 0.8319, 0.0003, 0.0143], ["C", 0.6672, 0.1665, 0.0149], ["C", 0.8349, 0.5012, 0.0149], ["C", 0.9994, 0.8394, 0.0134], ["C", 0.001, 0.3368, 0.0139], ["Si", 0.167, 0.6668, 0.0555], ["Si", 0.3328, 0.9986, 0.0559], ["Si", 0.1661, 0.1669, 0.0555], ["Si", 0.3353, 0.5012, 0.055], ["Si", 0.5004, 0.834, 0.0553], ["Si", 0.5, 0.3342, 0.0561], ["Si", 0.6654, 0.665, 0.0552], ["Si", 0.8331, 0.9996, 0.0558], ["Si", 0.6666, 0.1662, 0.0563], ["Si", 0.8339, 0.5002, 0.0562], ["Si", 1.0, 0.8351, 0.0554], ["Si", 0.0003, 0.3344, 0.0557], ["C", 0.1667, 0.5, 0.0694], ["C", 0.3333, 0.8333, 0.0694], ["C", 0.1667, 1.0, 0.0694], ["C", 0.3333, 0.3333, 0.0694], ["C", 0.5, 0.6667, 0.0694], ["C", 0.5, 0.1667, 0.0694], ["C", 0.6667, 0.5, 0.0694], ["C", 0.8333, 0.8333, 0.0694], ["C", 0.6667, 1.0, 0.0694], ["C", 0.8333, 0.3333, 0.0694], ["C", 0.0, 0.6667, 0.0694], ["C", 0.0, 0.1667, 0.0694], ["Si", 0.1667, 0.5, 0.1112], ["Si", 0.3333, 0.8333, 0.1112], ["Si", 0.1667, 1.0, 0.1112], ["Si", 0.3333, 0.3333, 0.1112], ["Si", 0.5, 0.6667, 0.1112], ["Si", 0.5, 0.1667, 0.1112], ["Si", 0.6667, 0.5, 0.1112], ["Si", 0.8333, 0.8333, 0.1112], ["Si", 0.6667, 1.0, 0.1112], ["Si", 0.8333, 0.3333, 0.1112], ["Si", 0.0, 0.6667, 0.1112], ["Si", 0.0, 0.1667, 0.1112], ["C", 0.1667, 0.6667, 0.1251], ["C", 0.3333, 0.0, 0.1251], ["C", 0.1667, 0.1667, 0.1251], ["C", 0.3333, 0.5, 0.1251], ["C", 0.5, 0.8333, 0.1251], ["C", 0.5, 0.3333, 0.1251], ["C", 0.6667, 0.6667, 0.1251], ["C", 0.8333, 0.0, 0.1251], ["C", 0.6667, 0.1667, 0.1251], ["C", 0.8333, 0.5, 0.1251], ["C", 0.0, 0.8333, 0.1251], ["C", 0.0, 0.3333, 0.1251], ["Si", 0.1667, 0.6667, 0.1668], ["Si", 0.3333, 0.0, 0.1668], ["Si", 0.1667, 0.1667, 0.1668], ["Si", 0.3333, 0.5, 0.1668], ["Si", 0.5, 0.8333, 0.1668], ["Si", 0.5, 0.3333, 0.1668], ["Si", 0.6667, 0.6667, 0.1668], ["Si", 0.8333, 0.0, 0.1668], ["Si", 0.6667, 0.1667, 0.1668], ["Si", 0.8333, 0.5, 0.1668], ["Si", 0.0, 0.8333, 0.1668], ["Si", 0.0, 0.3333, 0.1668], ["C", 1.0, 0.5, 0.1805], ["C", 0.1667, 0.8333, 0.1805], ["C", 0.0, 0.0, 0.1805], ["C", 0.1667, 0.3333, 0.1805], ["C", 0.3333, 0.6667, 0.1805], ["C", 0.3333, 0.1667, 0.1805], ["C", 0.5, 0.5, 0.1805], ["C", 0.6667, 0.8333, 0.1805], ["C", 0.5, 1.0, 0.1805], ["C", 0.6667, 0.3333, 0.1805], ["C", 0.8333, 0.6667, 0.1805], ["C", 0.8333, 0.1667, 0.1805], ["Si", 1.0, 0.5, 0.2224], ["Si", 0.1667, 0.8333, 0.2224], ["Si", 0.0, 0.0, 0.2224], ["Si", 0.1667, 0.3333, 0.2224], ["Si", 0.3333, 0.6667, 0.2224], ["Si", 0.3333, 0.1667, 0.2224], ["Si", 0.5, 0.5, 0.2224], ["Si", 0.6667, 0.8333, 0.2224], ["Si", 0.5, 1.0, 0.2224], ["Si", 0.6667, 0.3333, 0.2224], ["Si", 0.8333, 0.6667, 0.2224], ["Si", 0.8333, 0.1667, 0.2224], ["C", 0.1667, 0.6667, 0.2363], ["C", 0.3333, 0.0, 0.2363], ["C", 0.1667, 0.1667, 0.2363], ["C", 0.3333, 0.5, 0.2363], ["C", 0.5, 0.8333, 0.2363], ["C", 0.5, 0.3333, 0.2363], ["C", 0.6667, 0.6667, 0.2363], ["C", 0.8333, 0.0, 0.2363], ["C", 0.6667, 0.1667, 0.2363], ["C", 0.8333, 0.5, 0.2363], ["C", 0.0, 0.8333, 0.2363], ["C", 0.0, 0.3333, 0.2363], ["H", 0.1667, 0.6667, 0.2599], ["H", 0.3333, 0.0, 0.2599], ["H", 0.1667, 0.1667, 0.2599], ["H", 0.3333, 0.5, 0.2599], ["H", 0.5, 0.8333, 0.2599], ["H", 0.5, 0.3333, 0.2599], ["H", 0.6667, 0.6667, 0.2599], ["H", 0.8333, 0.0, 0.2599], ["H", 0.6667, 0.1667, 0.2599], ["H", 0.8333, 0.5, 0.2599], ["H", 0.0, 0.8333, 0.2599], ["H", 0.0, 0.3333, 0.2599], ["O", 0.8658, 0.9836, 0.8315], ["Si", 0.5643, 0.6651, 0.6648], ["Si", 0.5085, 0.1804, 0.9543], ["Si", 0.4661, 0.383, 0.9267], ["Er", 0.0065, 0.6898, 0.6708], ["Er", 0.2802, 0.983, 0.9008], ["O", 0.9867, 0.0355, 0.9624], ["Er", 0.2403, 0.5884, 0.79], ["O", 0.1364, 0.8134, 0.9637], ["O", 0.0341, 0.1371, 0.7363], ["O", 0.2837, 0.998, 0.854], ["Si", 0.3459, 0.1776, 0.7097], ["O", 0.31, 0.8091, 0.9132], ["O", 0.5422, 0.6689, 0.8614], ["O", 0.3462, 0.3762, 0.8644], ["O", 0.8372, 0.2064, 0.6416], ["O", 0.5382, 0.1841, 0.8252], ["O", 0.0834, 0.2269, 0.8468], ["O", 0.4392, 0.807, 0.8061], ["O", 0.0232, 0.239, 0.9202], ["Si", 0.0322, 0.2462, 0.7597], ["O", 0.5025, 0.4657, 0.9598], ["O", 0.2737, 0.0564, 0.7334], ["O", 0.134, 0.4213, 0.7552], ["O", 0.6554, 0.0909, 0.6912], ["O", 0.1712, 0.3167, 0.6413], ["O", 0.3163, 0.677, 0.6422], ["O", 0.6773, 0.8213, 0.9647], ["O", 0.8317, 0.6516, 0.6409], ["O", 0.3271, 0.1853, 0.6386], ["Er", 0.7037, 0.2457, 0.7906], ["O", 0.8031, 0.5123, 0.8051], ["O", 0.0801, 0.5944, 0.817], ["Er", 0.0358, 0.9253, 0.841], ["O", 0.7799, 0.9971, 0.921], ["O", 0.7802, 0.7598, 0.9156], ["Er", 0.631, 0.8152, 0.8264], ["O", 0.6738, 0.6399, 0.6865], ["O", 0.5094, 0.5171, 0.6434], ["O", 0.0386, 0.0343, 0.6431], ["O", 0.3807, 0.8722, 0.6877], ["O", 0.5726, 0.0355, 0.771], ["O", 0.8704, 0.2358, 0.7543], ["Si", 0.5023, 0.032, 0.6766], ["Si", 0.9744, 0.6291, 0.7984], ["Si", 0.6054, 0.4222, 0.7477], ["O", 0.9996, 0.5272, 0.9638], ["O", 0.2956, 0.4468, 0.8125], ["Si", 0.5133, 0.5087, 0.8663], ["O", 0.0129, 0.7991, 0.8003], ["O", 0.6606, 0.3246, 0.638], ["O", 0.1576, 0.6228, 0.6935], ["O", 0.233, 0.2007, 0.6888], ["O", 0.6716, 0.6762, 0.8015], ["O", 0.8818, 0.7312, 0.8631], ["Si", 0.9447, 0.1577, 0.8237], ["O", 0.4884, 0.231, 0.9214], ["O", 0.1639, 0.8369, 0.6412], ["Si", 0.9907, 0.6661, 0.9505], ["O", 0.8393, 0.172, 0.9654], ["O", 0.3408, 0.6887, 0.9634], ["Si", 0.9108, 0.1103, 0.9417], ["O", 0.4405, 0.6587, 0.6865], ["Si", 0.1835, 0.3653, 0.9297], ["Si", 0.4191, 0.9126, 0.7823], ["Si", 0.9012, 0.347, 0.664], ["Er", 0.9598, 0.4498, 0.7287], ["Si", 0.6529, 0.5218, 0.8081], ["O", 0.519, 0.747, 0.9187], ["O", 0.5054, 0.0308, 0.9634], ["Si", 0.3163, 0.7039, 0.6782], ["O", 0.8302, 0.2097, 0.8229], ["O", 0.9985, 0.4875, 0.641], ["Er", 0.8234, 0.0811, 0.7154], ["O", 0.2939, 0.307, 0.9221], ["O", 0.9382, 0.752, 0.7134], ["O", 0.244, 0.5273, 0.9173], ["O", 0.0055, 0.615, 0.7632], ["O", 0.4536, 0.1541, 0.6865], ["O", 0.644, 0.8063, 0.6434], ["O", 0.9646, 0.3011, 0.6915], ["Si", 0.252, 0.3147, 0.8342], ["O", 0.5026, 0.0173, 0.6409], ["O", 0.6552, 0.3176, 0.9667], ["Si", 0.3684, 0.0971, 0.8244], ["Si", 0.1871, 0.1816, 0.6544], ["O", 0.838, 0.4407, 0.6839], ["Si", 0.9156, 0.7699, 0.8971], ["Si", 0.7723, 0.7233, 0.7172], ["O", 0.5586, 0.4878, 0.9004], ["Si", 0.6852, 0.825, 0.9287], ["O", 0.3189, 0.9827, 0.796], ["O", 0.9727, 0.6732, 0.9157], ["O", 0.7179, 0.3649, 0.7443], ["O", 0.2969, 0.7954, 0.7599], ["O", 0.7564, 0.8596, 0.7225], ["O", 0.3538, 0.1594, 0.967], ["Er", 0.6181, 0.4036, 0.6748], ["O", 0.6854, 0.5931, 0.7406], ["O", 0.0611, 0.933, 0.8959], ["O", 0.273, 0.1801, 0.8209], ["O", 0.4721, 0.3413, 0.7226], ["Er", 0.1303, 0.8618, 0.7551], ["O", 0.8494, 0.6617, 0.9657], ["O", 0.5533, 0.4003, 0.7822], ["Si", 0.352, 0.6973, 0.927], ["O", 0.5954, 0.4668, 0.8412], ["O", 0.0336, 0.1883, 0.7927], ["O", 0.1726, 0.3624, 0.9654]]}, "structure_after_r2scan": {"lattice_angstrom": [[9.228, 5.328, 0.0], [-9.228, 5.328, 0.0], [0.0, 0.0, 45.294]], "sites_fractional": [["Si", 0.9992, 0.4965, 0.6041], ["Si", 0.1656, 0.8337, 0.6061], ["Si", 0.005, 0.0029, 0.6064], ["Si", 0.168, 0.3313, 0.6048], ["Si", 0.3282, 0.6679, 0.606], ["Si", 0.3346, 0.1678, 0.6025], ["Si", 0.5014, 0.5006, 0.6051], ["Si", 0.6624, 0.8273, 0.6068], ["Si", 0.5007, 0.0024, 0.6051], ["Si", 0.6661, 0.3312, 0.6029], ["Si", 0.8346, 0.6634, 0.6056], ["Si", 0.8322, 0.1714, 0.6054], ["C", 0.1641, 0.6659, 0.5913], ["C", 0.3334, 0.9996, 0.5912], ["C", 0.1663, 0.1663, 0.5898], ["C", 0.3338, 0.5017, 0.5926], ["C", 0.499, 0.8326, 0.5925], ["C", 0.5004, 0.3357, 0.5904], ["C", 0.6674, 0.6659, 0.5916], ["C", 0.8321, 0.9994, 0.5948], ["C", 0.6663, 0.1648, 0.59], ["C", 0.8343, 0.4984, 0.5903], ["C", 0.9992, 0.8347, 0.592], ["C", 0.0021, 0.3321, 0.591], ["Si", 0.166, 0.6665, 0.5497], ["Si", 0.333, 0.9994, 0.5496], ["Si", 0.166, 0.1661, 0.5489], ["Si", 0.3334, 0.5004, 0.55], ["Si", 0.4998, 0.833, 0.5501], ["Si", 0.5001, 0.3343, 0.549], ["Si", 0.6668, 0.6665, 0.5498], ["Si", 0.8329, 0.9995, 0.5507], ["Si", 0.6666, 0.166, 0.5491], ["Si", 0.8339, 0.5, 0.5492], ["Si", 0.9999, 0.8338, 0.5501], ["Si", 0.0004, 0.333, 0.5494], ["C", 0.1667, 0.5, 0.5357], ["C", 0.3333, 0.8333, 0.5357], ["C", 0.1667, 1.0, 0.5357], ["C", 0.3333, 0.3333, 0.5357], ["C", 0.5, 0.6667, 0.5357], ["C", 0.5, 0.1667, 0.5357], ["C", 0.6667, 0.5, 0.5357], ["C", 0.8333, 0.8333, 0.5357], ["C", 0.6667, 1.0, 0.5357], ["C", 0.8333, 0.3333, 0.5357], ["C", 0.0, 0.6667, 0.5357], ["C", 0.0, 0.1667, 0.5357], ["Si", 0.1667, 0.5, 0.4939], ["Si", 0.3333, 0.8333, 0.4939], ["Si", 0.1667, 1.0, 0.4939], ["Si", 0.3333, 0.3333, 0.4939], ["Si", 0.5, 0.6667, 0.4939], ["Si", 0.5, 0.1667, 0.4939], ["Si", 0.6667, 0.5, 0.4939], ["Si", 0.8333, 0.8333, 0.4939], ["Si", 0.6667, 1.0, 0.4939], ["Si", 0.8333, 0.3333, 0.4939], ["Si", 0.0, 0.6667, 0.4939], ["Si", 0.0, 0.1667, 0.4939], ["C", 0.1667, 0.6667, 0.4799], ["C", 0.3333, 0.0, 0.4799], ["C", 0.1667, 0.1667, 0.4799], ["C", 0.3333, 0.5, 0.4799], ["C", 0.5, 0.8333, 0.4799], ["C", 0.5, 0.3333, 0.4799], ["C", 0.6667, 0.6667, 0.4799], ["C", 0.8333, 0.0, 0.4799], ["C", 0.6667, 0.1667, 0.4799], ["C", 0.8333, 0.5, 0.4799], ["C", 0.0, 0.8333, 0.4799], ["C", 0.0, 0.3333, 0.4799], ["Si", 0.1667, 0.6667, 0.4382], ["Si", 0.3333, 0.0, 0.4382], ["Si", 0.1667, 0.1667, 0.4382], ["Si", 0.3333, 0.5, 0.4382], ["Si", 0.5, 0.8333, 0.4382], ["Si", 0.5, 0.3333, 0.4382], ["Si", 0.6667, 0.6667, 0.4382], ["Si", 0.8333, 0.0, 0.4382], ["Si", 0.6667, 0.1667, 0.4382], ["Si", 0.8333, 0.5, 0.4382], ["Si", 0.0, 0.8333, 0.4382], ["Si", 0.0, 0.3333, 0.4382], ["C", 1.0, 0.5, 0.4245], ["C", 0.1667, 0.8333, 0.4245], ["C", 0.0, 0.0, 0.4245], ["C", 0.1667, 0.3333, 0.4245], ["C", 0.3333, 0.6667, 0.4245], ["C", 0.3333, 0.1667, 0.4245], ["C", 0.5, 0.5, 0.4245], ["C", 0.6667, 0.8333, 0.4245], ["C", 0.5, 1.0, 0.4245], ["C", 0.6667, 0.3333, 0.4245], ["C", 0.8333, 0.6667, 0.4245], ["C", 0.8333, 0.1667, 0.4245], ["Si", 1.0, 0.5, 0.3827], ["Si", 0.1667, 0.8333, 0.3827], ["Si", 0.0, 0.0, 0.3827], ["Si", 0.1667, 0.3333, 0.3827], ["Si", 0.3333, 0.6667, 0.3827], ["Si", 0.3333, 0.1667, 0.3827], ["Si", 0.5, 0.5, 0.3827], ["Si", 0.6667, 0.8333, 0.3827], ["Si", 0.5, 1.0, 0.3827], ["Si", 0.6667, 0.3333, 0.3827], ["Si", 0.8333, 0.6667, 0.3827], ["Si", 0.8333, 0.1667, 0.3827], ["C", 0.1667, 0.6667, 0.3687], ["C", 0.3333, 0.0, 0.3687], ["C", 0.1667, 0.1667, 0.3687], ["C", 0.3333, 0.5, 0.3687], ["C", 0.5, 0.8333, 0.3687], ["C", 0.5, 0.3333, 0.3687], ["C", 0.6667, 0.6667, 0.3687], ["C", 0.8333, 0.0, 0.3687], ["C", 0.6667, 0.1667, 0.3687], ["C", 0.8333, 0.5, 0.3687], ["C", 0.0, 0.8333, 0.3687], ["C", 0.0, 0.3333, 0.3687], ["H", 0.1667, 0.6667, 0.3451], ["H", 0.3333, 0.0, 0.3451], ["H", 0.1667, 0.1667, 0.3451], ["H", 0.3333, 0.5, 0.3451], ["H", 0.5, 0.8333, 0.3451], ["H", 0.5, 0.3333, 0.3451], ["H", 0.6667, 0.6667, 0.3451], ["H", 0.8333, 0.0, 0.3451], ["H", 0.6667, 0.1667, 0.3451], ["H", 0.8333, 0.5, 0.3451], ["H", 0.0, 0.8333, 0.3451], ["H", 0.0, 0.3333, 0.3451], ["Si", 0.9999, 0.5017, 0.0], ["Si", 0.1619, 0.8307, 0.9998], ["Si", 0.9964, 0.0064, 0.9982], ["Si", 0.1687, 0.3395, 0.0003], ["Si", 0.3351, 0.6701, 0.9984], ["Si", 0.332, 0.1637, 0.0026], ["Si", 0.4995, 0.4911, 0.9967], ["Si", 0.6679, 0.83, 0.9995], ["Si", 0.5007, 0.001, 0.0003], ["Si", 0.6678, 0.333, 0.0025], ["Si", 0.8331, 0.6663, 0.001], ["Si", 0.8328, 0.167, 0.0009], ["C", 0.1676, 0.6669, 0.0136], ["C", 0.3305, 0.995, 0.0141], ["C", 0.1659, 0.1689, 0.013], ["C", 0.3386, 0.5035, 0.0123], ["C", 0.5022, 0.8347, 0.0126], ["C", 0.4994, 0.332, 0.0148], ["C", 0.6634, 0.6609, 0.0126], ["C", 0.8309, 0.999, 0.014], ["C", 0.6668, 0.1658, 0.0148], ["C", 0.8336, 0.4998, 0.0147], ["C", 0.9988, 0.8384, 0.0132], ["C", 1.0, 0.3352, 0.0137], ["Si", 0.1671, 0.6666, 0.0553], ["Si", 0.3324, 0.998, 0.0558], ["Si", 0.166, 0.1667, 0.0553], ["Si", 0.3352, 0.5011, 0.0548], ["Si", 0.5004, 0.8338, 0.0551], ["Si", 0.5, 0.3341, 0.056], ["Si", 0.6652, 0.6647, 0.055], ["Si", 0.8328, 0.9994, 0.0555], ["Si", 0.6667, 0.166, 0.0561], ["Si", 0.8334, 0.4997, 0.056], ["Si", 0.9998, 0.8351, 0.0552], ["Si", 1.0, 0.3341, 0.0555], ["C", 0.1667, 0.5, 0.0694], ["C", 0.3333, 0.8333, 0.0694], ["C", 0.1667, 1.0, 0.0694], ["C", 0.3333, 0.3333, 0.0694], ["C", 0.5, 0.6667, 0.0694], ["C", 0.5, 0.1667, 0.0694], ["C", 0.6667, 0.5, 0.0694], ["C", 0.8333, 0.8333, 0.0694], ["C", 0.6667, 1.0, 0.0694], ["C", 0.8333, 0.3333, 0.0694], ["C", 0.0, 0.6667, 0.0694], ["C", 0.0, 0.1667, 0.0694], ["Si", 0.1667, 0.5, 0.1112], ["Si", 0.3333, 0.8333, 0.1112], ["Si", 0.1667, 1.0, 0.1112], ["Si", 0.3333, 0.3333, 0.1112], ["Si", 0.5, 0.6667, 0.1112], ["Si", 0.5, 0.1667, 0.1112], ["Si", 0.6667, 0.5, 0.1112], ["Si", 0.8333, 0.8333, 0.1112], ["Si", 0.6667, 1.0, 0.1112], ["Si", 0.8333, 0.3333, 0.1112], ["Si", 0.0, 0.6667, 0.1112], ["Si", 0.0, 0.1667, 0.1112], ["C", 0.1667, 0.6667, 0.1251], ["C", 0.3333, 0.0, 0.1251], ["C", 0.1667, 0.1667, 0.1251], ["C", 0.3333, 0.5, 0.1251], ["C", 0.5, 0.8333, 0.1251], ["C", 0.5, 0.3333, 0.1251], ["C", 0.6667, 0.6667, 0.1251], ["C", 0.8333, 0.0, 0.1251], ["C", 0.6667, 0.1667, 0.1251], ["C", 0.8333, 0.5, 0.1251], ["C", 0.0, 0.8333, 0.1251], ["C", 0.0, 0.3333, 0.1251], ["Si", 0.1667, 0.6667, 0.1668], ["Si", 0.3333, 0.0, 0.1668], ["Si", 0.1667, 0.1667, 0.1668], ["Si", 0.3333, 0.5, 0.1668], ["Si", 0.5, 0.8333, 0.1668], ["Si", 0.5, 0.3333, 0.1668], ["Si", 0.6667, 0.6667, 0.1668], ["Si", 0.8333, 0.0, 0.1668], ["Si", 0.6667, 0.1667, 0.1668], ["Si", 0.8333, 0.5, 0.1668], ["Si", 0.0, 0.8333, 0.1668], ["Si", 0.0, 0.3333, 0.1668], ["C", 1.0, 0.5, 0.1805], ["C", 0.1667, 0.8333, 0.1805], ["C", 0.0, 0.0, 0.1805], ["C", 0.1667, 0.3333, 0.1805], ["C", 0.3333, 0.6667, 0.1805], ["C", 0.3333, 0.1667, 0.1805], ["C", 0.5, 0.5, 0.1805], ["C", 0.6667, 0.8333, 0.1805], ["C", 0.5, 1.0, 0.1805], ["C", 0.6667, 0.3333, 0.1805], ["C", 0.8333, 0.6667, 0.1805], ["C", 0.8333, 0.1667, 0.1805], ["Si", 1.0, 0.5, 0.2224], ["Si", 0.1667, 0.8333, 0.2224], ["Si", 0.0, 0.0, 0.2224], ["Si", 0.1667, 0.3333, 0.2224], ["Si", 0.3333, 0.6667, 0.2224], ["Si", 0.3333, 0.1667, 0.2224], ["Si", 0.5, 0.5, 0.2224], ["Si", 0.6667, 0.8333, 0.2224], ["Si", 0.5, 1.0, 0.2224], ["Si", 0.6667, 0.3333, 0.2224], ["Si", 0.8333, 0.6667, 0.2224], ["Si", 0.8333, 0.1667, 0.2224], ["C", 0.1667, 0.6667, 0.2363], ["C", 0.3333, 0.0, 0.2363], ["C", 0.1667, 0.1667, 0.2363], ["C", 0.3333, 0.5, 0.2363], ["C", 0.5, 0.8333, 0.2363], ["C", 0.5, 0.3333, 0.2363], ["C", 0.6667, 0.6667, 0.2363], ["C", 0.8333, 0.0, 0.2363], ["C", 0.6667, 0.1667, 0.2363], ["C", 0.8333, 0.5, 0.2363], ["C", 0.0, 0.8333, 0.2363], ["C", 0.0, 0.3333, 0.2363], ["H", 0.1667, 0.6667, 0.2599], ["H", 0.3333, 0.0, 0.2599], ["H", 0.1667, 0.1667, 0.2599], ["H", 0.3333, 0.5, 0.2599], ["H", 0.5, 0.8333, 0.2599], ["H", 0.5, 0.3333, 0.2599], ["H", 0.6667, 0.6667, 0.2599], ["H", 0.8333, 0.0, 0.2599], ["H", 0.6667, 0.1667, 0.2599], ["H", 0.8333, 0.5, 0.2599], ["H", 0.0, 0.8333, 0.2599], ["H", 0.0, 0.3333, 0.2599], ["O", 0.8652, 0.9551, 0.8274], ["Si", 0.5641, 0.6549, 0.6645], ["Si", 0.5046, 0.1755, 0.9541], ["Si", 0.4632, 0.377, 0.9268], ["Er", 0.0049, 0.6781, 0.6704], ["Er", 0.2852, 0.9793, 0.8988], ["O", 0.9867, 0.0339, 0.9621], ["Er", 0.2454, 0.5657, 0.7886], ["O", 0.1345, 0.8094, 0.9634], ["O", 0.0365, 0.1269, 0.7324], ["O", 0.2855, 0.9814, 0.8524], ["Si", 0.3449, 0.1615, 0.7096], ["O", 0.3132, 0.8089, 0.9125], ["O", 0.5366, 0.6438, 0.859], ["O", 0.348, 0.3486, 0.8625], ["O", 0.8355, 0.201, 0.641], ["O", 0.5433, 0.158, 0.823], ["O", 0.0857, 0.1864, 0.8436], ["O", 0.445, 0.7804, 0.8037], ["O", 0.0222, 0.2378, 0.92], ["Si", 0.0334, 0.2289, 0.7573], ["O", 0.5, 0.4626, 0.9595], ["O", 0.2665, 0.0321, 0.7315], ["O", 0.1316, 0.405, 0.754], ["O", 0.6564, 0.0757, 0.6907], ["O", 0.1738, 0.3137, 0.6413], ["O", 0.3142, 0.6684, 0.6418], ["O", 0.6773, 0.8179, 0.9642], ["O", 0.8358, 0.6497, 0.6409], ["O", 0.3287, 0.1824, 0.6384], ["Er", 0.7075, 0.2221, 0.7889], ["O", 0.8087, 0.4905, 0.8051], ["O", 0.0866, 0.5713, 0.8146], ["Er", 0.0376, 0.9075, 0.8397], ["O", 0.7811, 0.9941, 0.9205], ["O", 0.7827, 0.7588, 0.9143], ["Er", 0.6322, 0.7902, 0.8249], ["O", 0.6711, 0.626, 0.6863], ["O", 0.5108, 0.5086, 0.643], ["O", 0.04, 0.0324, 0.643], ["O", 0.3803, 0.8608, 0.687], ["O", 0.5758, 0.0152, 0.7696], ["O", 0.8703, 0.2166, 0.7524], ["Si", 0.5034, 0.0204, 0.6763], ["Si", 0.9789, 0.6084, 0.7976], ["Si", 0.6081, 0.4047, 0.7477], ["O", 0.9972, 0.5233, 0.9637], ["O", 0.291, 0.4199, 0.8109], ["Si", 0.5128, 0.4866, 0.8652], ["O", 0.02, 0.7793, 0.8003], ["O", 0.6592, 0.3211, 0.638], ["O", 0.1547, 0.6109, 0.6929], ["O", 0.2392, 0.1948, 0.6885], ["O", 0.6756, 0.6527, 0.8014], ["O", 0.8829, 0.7215, 0.8624], ["Si", 0.9471, 0.1295, 0.8203], ["O", 0.4821, 0.2222, 0.921], ["O", 0.1601, 0.8278, 0.6415], ["Si", 0.989, 0.6622, 0.9505], ["O", 0.8371, 0.1686, 0.965], ["O", 0.3429, 0.6884, 0.9629], ["Si", 0.9103, 0.1083, 0.9415], ["O", 0.4377, 0.6458, 0.6858], ["Si", 0.1823, 0.3641, 0.9296], ["Si", 0.4241, 0.8881, 0.7807], ["Si", 0.899, 0.3391, 0.6637], ["Er", 0.9559, 0.4311, 0.7282], ["Si", 0.6586, 0.4993, 0.8084], ["O", 0.5204, 0.7433, 0.9176], ["O", 0.503, 0.0275, 0.9633], ["Si", 0.3139, 0.6918, 0.6778], ["O", 0.838, 0.1885, 0.8198], ["O", 0.9955, 0.4821, 0.641], ["Er", 0.8253, 0.0663, 0.7136], ["O", 0.2922, 0.306, 0.9214], ["O", 0.9364, 0.7363, 0.7126], ["O", 0.2435, 0.526, 0.9169], ["O", 0.0037, 0.5974, 0.7619], ["O", 0.4556, 0.1432, 0.6861], ["O", 0.6426, 0.7975, 0.6435], ["O", 0.9616, 0.2902, 0.6909], ["Si", 0.2556, 0.2876, 0.8319], ["O", 0.5045, 0.0112, 0.6406], ["O", 0.651, 0.3139, 0.9663], ["Si", 0.3732, 0.074, 0.8224], ["Si", 0.1894, 0.1785, 0.6544], ["O", 0.8336, 0.4291, 0.6839], ["Si", 0.9175, 0.763, 0.8965], ["Si", 0.7717, 0.7084, 0.717], ["O", 0.5575, 0.4768, 0.9], ["Si", 0.6866, 0.8219, 0.9283], ["O", 0.3221, 0.9555, 0.7948], ["O", 0.9691, 0.6641, 0.9156], ["O", 0.7206, 0.3474, 0.7441], ["O", 0.3004, 0.7723, 0.7583], ["O", 0.7568, 0.8461, 0.7219], ["O", 0.3524, 0.1584, 0.9669], ["Er", 0.6152, 0.3917, 0.675], ["O", 0.6844, 0.5749, 0.74], ["O", 0.0669, 0.9232, 0.8942], ["O", 0.2858, 0.1629, 0.8171], ["O", 0.4718, 0.3219, 0.7235], ["Er", 0.1376, 0.8386, 0.7547], ["O", 0.8485, 0.6602, 0.9653], ["O", 0.5579, 0.3805, 0.7823], ["Si", 0.3538, 0.696, 0.9266], ["O", 0.6013, 0.4449, 0.8415], ["O", 0.0358, 0.1624, 0.7893], ["O", 0.1719, 0.3608, 0.9652]]}, "definitions": "The barrier for holes is the channel's valence edge less the insulator's, and that for electrons is the insulator's conduction edge less the channel's. By our own rule, the glass's valence edge passes over one filled level for every 20 anions, which in oxides usually puts it 0.2 to 0.7 eV under the highest, and with nitrogen can put it further. Its conduction edge passes over up to as many empty levels that are spread over fewer than ten atoms.", "run_times": ["r²SCAN and HSE06 on the channel's crystal in our DFT code (8 atoms): 8 s on 16 vCPUs (Intel Xeon).", "melt, quench and vibrations of the glass with PET-MAD, 6 runs (114 atoms): 875 to 1,836 s each on 4 vCPUs (AMD EPYC, Intel Xeon).", "r²SCAN relaxation of the glass in our DFT code, 6 runs (114 atoms): 257 to 778 s each on 16 vCPUs (AMD EPYC, Intel Xeon).", "levels of the glass in our DFT code, once with HSE06 and twice with dielectric-dependent PBE0, 6 runs (114 atoms): 274 to 565 s each on 16 vCPUs (AMD EPYC).", "melt and quench of the insulator on the channel with PET-MAD, 10 runs (277 atoms): 993 to 1,587 s each on 16 vCPUs (AMD EPYC).", "r²SCAN relaxation of the stack in our DFT code, 10 runs (373 atoms): 217 to 837 s each on 16 vCPUs (AMD EPYC, Intel Xeon)."]}